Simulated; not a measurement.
{"formula": "BN", "crystal": "cubic BN", "space_group": "F-43m", "property": "how much a point defect lowers the lattice thermal conductivity", "of": {"defect": "Fe on B's site", "site": "4a (0, 0, 0)", "charge": 1, "unpaired_electrons": 0, "guest's_distance_from_that_site_in_r²SCAN_Å": 0.0, "masses_amu": {"Fe": 55.8, "B": 10.8}, "1e20_per_cm3_as_percent_of_the_atoms": 0.059}, "series": ["Defects on B's site in cubic BN, at a charge of +1, as scatterers of heat", "Fe on B's site in cubic BN, at each charge, as a scatterer of heat", "Fe on B's site in different crystals, at a charge of +1, as a scatterer of heat"], "method": {"programs": "VASP 6.6.1 for the forces, phono3py 4.13 for three-phonon scattering and the Boltzmann equation, FourPhonon 1.3 for four-phonon scattering, and our own scripts for the sum over the three lowest branches, isotope scattering (by Tamura's formula), relaxations, force constants and T-matrix", "steps": ["The defect's spin and starting structure were taken from a separate search of ours in VASP, among several structures. By that search's energies in r²SCAN, set against HSE06's band edges, this is its stable charge for Fermi levels from 0 to 2.25 eV above the valence-band top, in a gap of 5.79 eV.", "It was relaxed in r²SCAN in supercells of 64 and 216 sites, and from r²SCAN's structure in HSE06 and in PBEsol in 64, each at that method's own lattice constants, in a uniform background charge. Since one k-point can distort a defect in the small supercell, r²SCAN relaxed it there with 4 symmetric ones, and the force that one alone then leaves was taken out of the other two methods' relaxations. Its distances and stretching constants are given for the large supercell in r²SCAN, and for the small one in the other two.", "In each of those, force constants were calculated for the guest and its first neighbours, and for any far-moved or spin-bearing atoms and their neighbours, by moves of ±0.02 Å, with symmetry used for equivalent atoms. In r²SCAN's small supercell that was done for the nearest 17 atoms, out to about the second neighbours, and every method takes the outer ones' part from there. HSE06 and PBEsol take the change from the small supercell to the large one from r²SCAN. Further out, to about 7 Å, the change in the force constants comes from the defect's strain and the pure crystal's third-order constants.", "Each phonon's rate of scattering is the T-matrix's, which holds to all orders for one defect in an endless crystal (after Mingo and others, 2010). It's averaged over the defect's orientations, multiplied by the concentration, and added to the phonon's other rates. A rate that is given for a frequency is a weighted mean over the phonons within about 12% of it, each scaled to it as the fourth power (or within about 20% and as the square, for the pure crystal's). So near a sharp resonance it can be far from the rate at that very frequency. Mass and bonds interfere, so their separate parts don't add up to the whole. A resonance here is a frequency at which one scattering channel's phase shift rises through an odd multiple of π/2, where that channel scatters as strongly as it can. It may be sharp or very broad, and is counted only if the shift goes on by at least 0.1π before it falls back. The shifts are found with the crystal's spectrum smoothed over about 0.2% of its highest frequency, so a resonance that needs a sharper feature of that spectrum, such as a flat band's edge, isn't counted. In 200 tests on coarser grids of frequencies and wavevectors, 96% gave the same result within 3%. In the others the lowest resonance moved by up to 60%, or was found on only one grid.", "The pure crystal was relaxed in each method, at 0 K and with no thermal expansion. HSE06's was relaxed in r²SCAN with the hybrid's change in the forces and stress added, as found in a supercell of 64 atoms.", "Its harmonic force constants come from moving each atom by ±0.02 Å, in r²SCAN in a supercell of 216 atoms. HSE06's and PBEsol's are those, plus the method's own difference from r²SCAN in 64 atoms. Each supercell has one k-point, away from Γ, and a cutoff of 420 eV. The dipoles' long-range part has VASP's Born charges in PBEsol, and the electronic permittivity in r²SCAN from our DFT code. It's multiplied by 0.97 in HSE06 and 0.83 in PBEsol, as fitted to their distant force constants.", "Its third- and fourth-order constants were fitted to the forces in small, randomly shaken supercells, in r²SCAN and in PBEsol. HSE06 has no fit of its own. It takes r²SCAN's, with the third order multiplied by 1.06, the ratio of the two methods' cubic forces in one shaken supercell.", "The conductivity is the lattice's alone, with three-phonon, four-phonon and natural isotope scattering, and is a mean over directions unless one is named. Relaxation times were summed over a mesh of 29,791 wavevectors, except in the three lowest branches, which our own script summed over 6,000 distinct ones that crowd towards Γ. There the three- and four-phonon rates are interpolated, with the three-phonon ones near Γ calculated on meshes two and four times as fine. For longer waves than were calculated, both are taken to fall as the square of the frequency. What the full solution of the Boltzmann equation adds to the relaxation times' result was taken from a mesh of 9,261 wavevectors, and the tunnelling between branches was added."], "known_error": "This method missed our pass mark against measurements at 300 K. For 11 impurities that give few free carriers, r²SCAN's added thermal resistivity is typically off by a factor of 1.6, either way, where the mark was 1.5. The worst three are off by 2.5 to 3, and the conductivity itself typically by 22%. Of 21 pairs of their samples that differ clearly, 15 are in the right order. A twelfth impurity gave no result. It's much worse for dopants that give free carriers. For five in Si, 3C-SiC and GaN, the measured added resistivity is typically four times r²SCAN's, and can be far more, probably because the carriers' own scattering is left out. So these values aren't those of a crystal with that many free carriers. The change in the force constants is cut off beyond the nearest atoms, in every method alike. Against r²SCAN's own forces for a frozen sound wave, on ten dopants, that put the bonds' part of the scattering off by about 10% in the middle of the acoustic band, and by a typical factor of 1.5 (2.7 at worst) at the lowest frequencies tested, either way. Against published calculations of 12 defects, r²SCAN's added resistivity is within 40% for nine. For three shallow dopants it's about two to four times smaller than theirs, which we haven't explained."}, "results": {"r²SCAN": {"mean_conductivity_at_300_K_without_free_carriers_W_per_m_K": {"pure": 788, "1e17 per cm³": 785, "1e18 per cm³": 759, "1e19 per cm³": 633, "1e20 per cm³": 349, "1e21 per cm³": 117}, "defects_per_cm3_that_lower_it_by": {"a tenth": 3.5e+18, "half": 7.2e+19}, "with_1e20_defects_per_cm3": {"fall_at_300_K_percent": 56, "added_thermal_resistivity_at_300_K_m_K_per_kW": 1.6, "conductivity_at_300_K_with_part_of_the_scattering_W_per_m_K": {"the change of mass alone": 357, "the change of the bonds alone": 501}, "other_conductivities_W_per_m_K": {"at 200 K": {"pure": 1530, "with_defects": 527}, "at 400 K": {"pure": 588, "with_defects": 308}, "at 600 K": {"pure": 414, "with_defects": 260}, "with boundaries that limit free paths to 20 nm, at 300 K": {"pure": 67.5, "with_defects": 56.8}, "with boundaries that limit free paths to 100 nm, at 300 K": {"pure": 216, "with_defects": 138}, "with boundaries that limit free paths to 1000 nm, at 300 K": {"pure": 535, "with_defects": 237}}, "below_which_half_of_the_heat_is_carried_by_relaxation_times_at_300_K": {"frequency_THz": {"pure": 11}, "free_path_nm": {"pure": 270}}, "mean_scattering_rates_of_phonons_at_300_K_per_ns": {"3 THz": {"by_the_defects": 0.48, "by_their_mass_alone": 0.34, "by_their_bonds_alone": 0.077, "in_the_pure_crystal": 5.4}, "4 THz": {"by_the_defects": 2.0, "by_their_mass_alone": 1.3, "by_their_bonds_alone": 0.26, "in_the_pure_crystal": 9.0}, "6 THz": {"by_the_defects": 32, "by_their_mass_alone": 12, "by_their_bonds_alone": 1.5, "in_the_pure_crystal": 19}, "8 THz": {"by_the_defects": 550, "by_their_mass_alone": 120, "by_their_bonds_alone": 6.0, "in_the_pure_crystal": 27}, "12 THz": {"by_the_defects": 84, "by_their_mass_alone": 160, "by_their_bonds_alone": 75, "in_the_pure_crystal": 39}, "16 THz": {"by_the_defects": 93, "by_their_mass_alone": 69, "by_their_bonds_alone": 110, "in_the_pure_crystal": 69}}}, "lowest_resonance": {"frequency_THz": 8.0}, "the_guest's_neighbours": [{"to": "4 N", "distance_Å": 1.74, "stretching_constant_eV_per_Å2": 23.9}], "B's_neighbours_in_the_pure_crystal": [{"to": "4 N", "distance_Å": 1.56, "stretching_constant_eV_per_Å2": 9.3}], "principal_stiffnesses_against_moving_that_atom_alone_eV_per_Å2": {"Fe": [41.5, 41.5, 41.5], "B in the pure crystal": [33.1, 33.1, 33.1]}}, "HSE06": {"mean_conductivity_at_300_K_without_free_carriers_W_per_m_K": {"pure": 879, "1e17 per cm³": 874, "1e18 per cm³": 842, "1e19 per cm³": 694, "1e20 per cm³": 378, "1e21 per cm³": 128}, "defects_per_cm3_that_lower_it_by": {"a tenth": 3.1e+18, "half": 6.6e+19}, "with_1e20_defects_per_cm3": {"fall_at_300_K_percent": 57, "added_thermal_resistivity_at_300_K_m_K_per_kW": 1.5, "conductivity_at_300_K_with_part_of_the_scattering_W_per_m_K": {"the change of mass alone": 387, "the change of the bonds alone": 558}, "other_conductivities_W_per_m_K": {"at 200 K": {"pure": 1720, "with_defects": 581}, "at 400 K": {"pure": 651, "with_defects": 332}, "at 600 K": {"pure": 460, "with_defects": 283}, "with boundaries that limit free paths to 20 nm, at 300 K": {"pure": 69.4, "with_defects": 58.5}, "with boundaries that limit free paths to 100 nm, at 300 K": {"pure": 226, "with_defects": 144}, "with boundaries that limit free paths to 1000 nm, at 300 K": {"pure": 579, "with_defects": 250}}, "below_which_half_of_the_heat_is_carried_by_relaxation_times_at_300_K": {"frequency_THz": {"pure": 11}, "free_path_nm": {"pure": 310}}, "mean_scattering_rates_of_phonons_at_300_K_per_ns": {"3 THz": {"by_the_defects": 0.45, "by_their_mass_alone": 0.33, "by_their_bonds_alone": 0.071, "in_the_pure_crystal": 4.7}, "4 THz": {"by_the_defects": 1.9, "by_their_mass_alone": 1.2, "by_their_bonds_alone": 0.24, "in_the_pure_crystal": 8.4}, "6 THz": {"by_the_defects": 28, "by_their_mass_alone": 11, "by_their_bonds_alone": 1.4, "in_the_pure_crystal": 16}, "8 THz": {"by_the_defects": 540, "by_their_mass_alone": 100, "by_their_bonds_alone": 5.4, "in_the_pure_crystal": 23}, "12 THz": {"by_the_defects": 86, "by_their_mass_alone": 170, "by_their_bonds_alone": 70, "in_the_pure_crystal": 35}, "16 THz": {"by_the_defects": 92, "by_their_mass_alone": 71, "by_their_bonds_alone": 110, "in_the_pure_crystal": 65}}}, "lowest_resonance": {"frequency_THz": 8.1}, "the_guest's_neighbours": [{"to": "4 N", "distance_Å": 1.73, "stretching_constant_eV_per_Å2": 25.7}], "B's_neighbours_in_the_pure_crystal": [{"to": "4 N", "distance_Å": 1.56, "stretching_constant_eV_per_Å2": 10.5}], "principal_stiffnesses_against_moving_that_atom_alone_eV_per_Å2": {"Fe": [43.5, 43.5, 43.5], "B in the pure crystal": [34.8, 34.8, 34.8]}}, "PBEsol": {"mean_conductivity_at_300_K_without_free_carriers_W_per_m_K": {"pure": 844, "1e17 per cm³": 840, "1e18 per cm³": 810, "1e19 per cm³": 671, "1e20 per cm³": 365, "1e21 per cm³": 122}, "defects_per_cm3_that_lower_it_by": {"a tenth": 3.2e+18, "half": 6.8e+19}, "with_1e20_defects_per_cm3": {"fall_at_300_K_percent": 57, "added_thermal_resistivity_at_300_K_m_K_per_kW": 1.6, "conductivity_at_300_K_with_part_of_the_scattering_W_per_m_K": {"the change of mass alone": 373, "the change of the bonds alone": 519}, "other_conductivities_W_per_m_K": {"at 200 K": {"pure": 1640, "with_defects": 552}, "at 400 K": {"pure": 626, "with_defects": 321}, "at 600 K": {"pure": 436, "with_defects": 270}, "with boundaries that limit free paths to 20 nm, at 300 K": {"pure": 69.5, "with_defects": 58.6}, "with boundaries that limit free paths to 100 nm, at 300 K": {"pure": 225, "with_defects": 143}, "with boundaries that limit free paths to 1000 nm, at 300 K": {"pure": 566, "with_defects": 247}}, "below_which_half_of_the_heat_is_carried_by_relaxation_times_at_300_K": {"frequency_THz": {"pure": 11}, "free_path_nm": {"pure": 290}}, "mean_scattering_rates_of_phonons_at_300_K_per_ns": {"3 THz": {"by_the_defects": 0.52, "by_their_mass_alone": 0.36, "by_their_bonds_alone": 0.084, "in_the_pure_crystal": 5.2}, "4 THz": {"by_the_defects": 2.3, "by_their_mass_alone": 1.4, "by_their_bonds_alone": 0.28, "in_the_pure_crystal": 9.2}, "6 THz": {"by_the_defects": 46, "by_their_mass_alone": 13, "by_their_bonds_alone": 1.7, "in_the_pure_crystal": 17}, "8 THz": {"by_the_defects": 510, "by_their_mass_alone": 130, "by_their_bonds_alone": 7.2, "in_the_pure_crystal": 23}, "12 THz": {"by_the_defects": 75, "by_their_mass_alone": 140, "by_their_bonds_alone": 110, "in_the_pure_crystal": 37}, "16 THz": {"by_the_defects": 95, "by_their_mass_alone": 71, "by_their_bonds_alone": 100, "in_the_pure_crystal": 69}}}, "lowest_resonance": {"frequency_THz": 7.6}, "the_guest's_neighbours": [{"to": "4 N", "distance_Å": 1.74, "stretching_constant_eV_per_Å2": 23.6}], "B's_neighbours_in_the_pure_crystal": [{"to": "4 N", "distance_Å": 1.56, "stretching_constant_eV_per_Å2": 10.0}], "principal_stiffnesses_against_moving_that_atom_alone_eV_per_Å2": {"Fe": [39.1, 39.1, 39.1], "B in the pure crystal": [33.0, 33.0, 33.0]}}}, "agreement": "At 300 K, 1e20 of these defects per cm³ lower the mean conductivity by 56% in r²SCAN, 57% in HSE06 and 57% in PBEsol. So the methods agree closely on the added resistivity, whose largest value is 1.06 times the smallest. Beside that of the B that it replaces, the guest's mean stiffness is 26% higher in r²SCAN, 25% higher in HSE06 and 18% higher in PBEsol. In every method the change of mass alone scatters more than that of the bonds. The lowest resonance is at 8.0 THz in r²SCAN, 8.1 THz in HSE06 and 7.6 THz in PBEsol.", "structure": {"host": {"cell_in_Å": {"r²SCAN": {"a": 3.613}, "HSE06": {"a": 3.597}, "PBEsol": {"a": 3.607}}, "sites_in_r²SCAN": [["B", "4a", 0.0, 0.0, 0.0], ["N", "4c", 0.25, 0.25, 0.25]], "starting_structure": "a measured one from the Crystallography Open Database"}, "the_guest's_place_in_r²SCAN_as_fractions_of_the_cell": [0.0, 0.0, 0.0], "nearby_atoms_in_r²SCAN_in_Å_from_the_guest_with_x_along_a_and_y_in_the_plane_of_a_and_b": [["Fe", 0.0, 0.0, 0.0], ["N", 1.01, 1.01, 1.01], ["N", -1.01, -1.01, 1.01], ["N", -1.01, 1.01, -1.01], ["N", 1.01, -1.01, -1.01], ["B", 1.85, 1.85, 0.0], ["B", -1.85, -1.85, 0.0], ["B", -1.85, 0.0, -1.84], ["B", 0.0, 1.85, -1.85], ["B", 1.84, 0.0, 1.85], ["B", 0.0, -1.85, 1.85], ["B", 1.84, -1.85, 0.0], ["B", 0.0, -1.85, -1.84], ["B", 1.85, 0.0, -1.85], ["B", -1.85, 1.84, 0.0], ["B", -1.85, 0.0, 1.85], ["B", 0.0, 1.84, 1.85]]}, "notes": {"on all the methods": ["These values are for this defect alone, spread at random, with no clusters or precipitates. The higher concentrations may be far more than the crystal can dissolve.", "A charged defect comes with free carriers or with other defects that balance its charge, and their own scattering is left out, as is any heat that carriers conduct. For a shallow dopant, the free carriers can scatter more than the dopant does.", "The charge's pull on the ions is included only within the supercell. In 16 tests in r²SCAN, carrying it on to 11 Å by Coulomb's law typically raised the added resistivity by about 10% (from −4 to +21%), so it's probably a little low here, unless other charges screen that pull. The rates at the lowest frequencies typically rose by half, and at most nearly threefold, while some others fell. In 56 more tests it moved the lowest resonance by over 10% in about a tenth, and at most by a factor of two.", "Spin–orbit coupling is left out.", "In r²SCAN, the added resistivity at 1e20 per cm³ changes by 1.6% without the finest mesh of wavevectors, by relaxation times, and by 0.5% if the second neighbours' own force constants come from the strain alone.", "In the small supercell, one k-point leaves a force of up to 0.22 eV/Å in r²SCAN on the structure that was relaxed with several. So the defect feels its periodic images strongly there, and the other methods' differences from r²SCAN are less sure.", "The pure crystal's own force constants and scattering rates were calculated once beforehand, in 86 core-hours, which the runs below leave out.", "VASP prints its BRMIX warning once in a charged cell's first, rough run, since that starts from neutral atoms' density. That one is harmless."]}, "run_times": ["r²SCAN relaxation in VASP (64 atoms): 197 s on 32 vCPUs (Intel Xeon).", "r²SCAN relaxation in VASP, 2 runs (64 to 216 atoms): 77 to 1,142 s each on 16 vCPUs (AMD EPYC).", "r²SCAN force constants in VASP, 2 runs (64 to 216 atoms): 471 to 3,338 s each on 16 vCPUs (AMD EPYC, Intel Xeon).", "the change in the force constants, and the supercell's stability, 4 runs: 1 to 2 s each on 4 vCPUs (AMD EPYC, Intel Xeon).", "the T-matrix, and the Boltzmann equation in phono3py, 3 runs: 289 to 365 s each on 16 vCPUs (AMD EPYC, Intel Xeon).", "the scattering's phase shifts, for any resonances, 3 runs: 73 to 90 s each on 16 vCPUs (AMD EPYC, Intel Xeon).", "HSE06 relaxation in VASP (64 atoms): 99 s on 16 vCPUs (AMD EPYC).", "HSE06 force constants in VASP (64 atoms): 661 s on 16 vCPUs (AMD EPYC).", "PBEsol relaxation in VASP (64 atoms): 56 s on 16 vCPUs (AMD EPYC).", "PBEsol force constants in VASP (64 atoms): 134 s on 16 vCPUs (Intel Xeon)."]}